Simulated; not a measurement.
{"formula": "LaSeF", "space_group": "P6_3/mmc", "property": "point defect", "of": {"defect": "Zr on La's site"}, "method": {"name": "r²SCAN supercell at one k-point, searched from several starting structures in PBEsol, relaxed in VASP, given its energies by single points in our DFT code, corrected for its size, and set against HSE06's band edges", "program": "VASP 6.6.1 for the supercells' structures, with our DFT code for their energies, our DFT code for the band edges and the permittivity, and pydefect 0.10.1 for the correction", "known_error": "Twenty donors' levels were 0.15 eV from measured ones on average, but the seven deeper than 0.1 eV were 0.4 off and the worst 1.4; formation energies were 0.5 eV off for Schottky and Frenkel pairs, nearly all in halides, and a like calculation of neutral oxygen vacancies was 0.8 eV off. All those tests but the oxygen vacancies' had VASP's energies for the supercells, and not our DFT code's. The cells weren't relaxed again in our DFT code, which would usually change the energies only slightly. A capture's relaxation and emission peak are more sensitive to that."}, "notes": ["Charges from +1 to −1 were calculated, in a supercell of 48 atoms whose images lie 11.0 Å apart. There, at one mean-value k-point, away from Γ, VASP relaxed eleven defect structures with PBEsol, and then, with r²SCAN, the best at each charge that the defect held. A relaxation stops, often at its first step in the second functional, once it is predicted to gain under 4 meV more in the first or 8 meV in the second, and that gain is counted. One that runs out of steps may have up to 50 meV left. The size correction (after Kumagai and Oba) uses a static permittivity of 18 to 21 by axis.", "The remaining notes are on the crystal's structure and ground state.", "The gap in r²SCAN is typically 20 to 30% too narrow, by our tests."], "caution": "Some of these results are doubtful; see the notes after them.", "values": {"host_band_gap_eV": 2.63, "stable_charges": [1, 0], "further_charges_may_be_stable": true, "transition_levels": [{"charges": "+1/0", "above_valence_band_eV": 2.27, "below_conduction_band_eV": 0.36, "kind": "electron localised at the defect"}], "formation_energy_with_fermi_level_at_valence_band_top_eV": {"+1": -0.44, "0": 1.82, "-1": 4.97}, "formation_energy_with_fermi_level_in_mid_gap_eV": 0.87, "growth_for_these_energies": {"favours_the_defect": "most", "chemical_potentials_from_elements_at_0_K_eV": {"Zr": -1.37, "La": -3.38}, "in_equilibrium_with": ["solid La₂SeF₄ (structure by analogy)", "solid Zr₂Se₃ (structure by analogy)"]}, "unpaired_electrons": {"+1": 0, "0": 1}, "capture_of_a_carrier": {"charge_before": 0, "captures": "hole", "zero_phonon_line_eV": 2.27, "relaxation_energy_eV": 0.6, "mean_phonon_energy_meV": 24, "huang_rhys_factor": 24.9, "classical_barrier_to_nonradiative_capture_eV": 1.16, "emission_peak_if_radiative_eV": 1.67, "emission_width_at_300_K_eV": 0.43}}, "structure": {"cell": {"a": 4.223, "c": 8.247}, "sites": [["La", "2c", "1/3", "2/3", 0.25], ["Se", "2a", 0, 0, 0], ["F", "2d", "1/3", "2/3", 0.75]], "relaxed_in": "r²SCAN", "starting_structure": "a calculated one from the Materials Project"}, "ground_state": {"method": "r²SCAN", "program": "our DFT code", "energy_above_hull_meV_per_atom": 0, "magnetic_order": "none"}, "notes_on_the_results": {"notes": ["Aligned by the mean electrostatic potential, HSE06's valence-band top lies 0.30 eV below r²SCAN's, and its conduction-band bottom 0.17 eV above r²SCAN's, whose gap is 2.16 eV with the supercell's settings. Unless it is said below, a deep level stays put while those edges move, so its depth changes by that edge's shift.", "The formation energies and levels are from single points in our DFT code with r²SCAN, at the same k-point, on the structures that VASP relaxed: the perfect cell's and the defect's at charges of +1, 0 and −1, and also as the trapped electron distorts it. The elements' energies are our DFT code's too, as the chemical potentials are. The structures, the spins, the orbitals that decide which states count and the relaxation that follows a capture are VASP's. So are r²SCAN's own gap and band edges above.", "At the level (+1/0) the electron is localised on a single Zr (one with 3 F and 6 Se neighbours). Its energy is taken from the orbital that it fills, in the distorted cell with that orbital empty, since r²SCAN would spread it out, and moves with the conduction-band bottom from r²SCAN to HSE06. It isn't known whether the defect can turn negative, since no starting structure put a second electron into the first one's distortion.", "At a charge of +1, it has 3 F at 2.20 Å and 6 Se at 3.00 to 3.04 Å, where La had 3 F at 2.44 Å and 6 Se at 3.19 Å. At a charge of 0 the defect has the localised electron. 80% of its orbital is on one Zr. The Zr's 3 bonds to F, of 2.20 Å, change by between −0.08 and +0.10 Å, and its 6 bonds to Se, of 3.00 to 3.04 Å, change by between −0.16 and +0.59 Å. The Zr moves 0.32 Å relative to those neighbours.", "At a charge of −1 it or the atoms near it can rearrange, but the best such structure that was found misses being stable by 0.52 eV where it comes nearest: it has 2 F at 2.13 Å and 6 Se at 2.82 to 3.39 Å, where La had 3 F at 2.44 Å and 6 Se at 3.19 Å (of which 1 F is now 3.05 Å away), and lies 0.5 Å off the site.", "At a charge of 0 the defect can capture a hole from the valence-band top, which frees 2.27 eV. The atoms then move, by 4.9 amu^½ Å in mass-weighted distance, and give 0.60 eV to phonons, so the emission peaks at 1.67 eV. Of that relaxation, 0.24 eV is the correction for the cell's size, mostly for the ions' polarisation beyond it. The motion and its forces are only those within the cell. By the forces that set off that motion, the phonons' mean energy is 24 meV, and so the Huang–Rhys factor is 25. That makes the band 0.28 eV wide at half its height in the cold, and 0.43 eV at 300 K. The two states' parabolas cross 1.2 eV up, which is the classical barrier to capture without light. Any error in HSE06's gap passes into these energies. Stiff modes rule the phonons' mean energy, so the Huang–Rhys factor is a lower bound. This isn't the light of a transition within Zr's own d or f shells, which wasn't calculated. In our tests in GaN, this method's emission peaks were 0.15 to 0.9 eV too low.", "Where Zr has a partly filled d or f shell, its levels are less sure, since r²SCAN misplaces such a shell. Much of the conduction-band bottom lies on La, whose 4f levels r²SCAN misplaces, so the defect's levels are less sure than usual.", "F₂ is taken as no richer than at 1000 K and 1 bar, and all else is at 0 K. With the Fermi level less than 0.44 eV above the valence-band top its energy is below zero, so it would form until it had pushed the Fermi level back.", "Only the nearest neighbours are listed, so longer bonds may be left out. HSE06 often makes so wide a gap too narrow, by a few tenths of an eV or, in the widest, by over 2 eV, so levels may lie further from one edge or both than is given, and one just inside the true gap may be missed. The edges' error also passes into the formation energies of charged states, and of those with a shallow or localised carrier.", "The remaining notes are on the crystal's structure and ground state.", "Only estimates put some other structures of this formula higher, so one may still be lower. They rest partly on a stored DFT result in our DFT code's r²SCAN+D4, shifted by a fit to the scale of our DFT code's r²SCAN, and partly on structures that a learned potential relaxed, and DFT didn't."]}, "run_times": {"this_property": ["Our DFT code, r²SCAN single point, 6 runs: from 6 s (6 atoms, 108 k-points) to 29 s (48 atoms, 1 k-point, spin-polarised) on 4 vCPUs, summing to 90 s.", "Our DFT code, HSE06 single point (6 atoms, 108 k-points): 20 s on 16 vCPUs (AMD EPYC).", "Our DFT code, r²SCAN single point with band energies, 2 runs (6 atoms, 196 k-points): 4 s (bands at 18 k-points) and 6 s (bands at 4 k-points) on 4 vCPUs.", "Our DFT code, r²SCAN DFPT Γ-point phonons, permittivity and Born charges with their ground state (6 atoms, 196 k-points, further k-points of its own for the field's response): 24 s on 16 vCPUs (AMD EPYC).", "pydefect, finite-size charge corrections, 19 runs: 2 to 4 s each on 4 vCPUs, summing to 46 s.", "Its runs, timed or not, include those on the perfect crystal, and any on an element, but not those behind its hull of competing phases."]}}